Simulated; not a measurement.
{"title": "BH₂* → BH* + H*, at the two atoms of one dimer (Ge–BH₂ and Ge–H) on Si(001)-2×1, with its top layer of Ge", "sort": "decomposition of an adsorbed fragment", "process": "epitaxy on Si from the vapour, or its doping, pretreatment or contamination", "equation": "BH₂* → BH* + H*", "surface": "Si(001)-2×1, with its top layer of Ge: rows of dimers, eight to a cell. It is clean but for the reacting site. The site is the two atoms of one dimer (Ge and Ge), of which the first bears BH₂ and the second H. In the equation, * marks a group on the surface.", "series": [{"series": "decomposition of an adsorbed fragment, as the reaction changes (crystal: Si; face: (001)-2×1; cover of the other sites: none; site: the two atoms of one dimer; other atom's group: H; top layers: with its top layer of Ge)", "what_changes": "the reaction", "here": "BH₂* → BH* + H*, at the two atoms of one dimer (Ge–BH₂ and Ge–H)"}, {"series": "decomposition of an adsorbed fragment, as the top layers change (reaction: BH₂* → BH* + H*; crystal: Si; face: (001)-2×1; cover of the other sites: none; site: the two atoms of one dimer; other atom's group: H)", "what_changes": "the top layers", "here": "with its top layer of Ge, at the two atoms of one dimer (Ge–BH₂ and Ge–H)"}], "method": {"slab": "The slab has 7 atomic layers, and was built at the bulk's r²SCAN+rVV10 lattice constants. Its lowest two layers are held, as is the underside's ending of H. The top's reconstruction and cover were chosen, and weren't tested against others. For this record DFT relaxed all but the 64 held atoms of the slab's 148 (BGe₁₆Si₉₆H₃₅), in a periodic cell of 15.37 by 15.37 Å at 90° (2.36 nm²) that is 25 Å high.", "dft": "Plane-wave PAW DFT in our DFT code, with a cutoff of 510 eV (around which the plane waves fade out), the single k-point (0.25, 0.25), Gaussian smearing of 0.02 eV and a dipole correction. Structures were converged on r²SCAN+rVV10's own forces, to 0.03 eV/Å unless a doubt says otherwise, by our optimiser, in which a learned potential only chooses the next point. Each energy is then a single point with a search for lower electronic states, magnetic ones included. The values in HSE06-D3(BJ), rev-vdW-DF2 and RPBE are such single points on r²SCAN+rVV10's structures, and not those methods' own minima or saddles. RPBE has no dispersion term, so can put a state that dispersion binds, as it does a large adsorbed molecule, far too high.", "search": "Paths were searched with the potential PET-MAD (PET-MAD-S 1.6, learned from r²SCAN without spin), with D3(BJ) added. From 13 choices of reacting atoms it relaxed 98 poses with the bonds half made, tried to climb from 16 of them to saddles, and drove the bonds from 10 other starts, and found 9 paths, repeats included. The choices were of these sorts: the group's H moves to a surface Ge atom that is two bonds from its site, and its B atom bonds to a surface Ge atom that is bonded to its site; the group's H moves to a surface Ge atom that is two bonds from its site, and its B atom bonds to a surface Ge atom that is two bonds from its site; the group's H moves to a surface Ge atom that is two bonds from its site, and its B atom bonds to a surface Ge atom that is three or more bonds from its site; the group's H moves to a surface Ge atom that is three or more bonds from its site, and its B atom bonds to a surface Ge atom that is bonded to its site; the group's H moves to a surface Ge atom that is three or more bonds from its site, and its B atom bonds to a surface Ge atom that is two bonds from its site; the group's H moves to a surface Ge atom that is three or more bonds from its site, and its B atom bonds to a surface Ge atom that is three or more bonds from its site. 3 of the lowest paths were then tried in DFT. The record gives one that runs downhill from the gas if there is one, and otherwise the lowest, preferring those without side reactions. Each saddle has a negative curvature in DFT, and was followed down on both sides. A lower path, or another reaction altogether, may exist.", "zero_point_terms": "They are harmonic, from the vibrations of 13 atoms at and around the reacting bonds, with all the others held. Each is for r²SCAN+rVV10's own states, and needn't suit a method whose value is between others.", "warnings": "The optimiser's points go through the program's interface for dynamics, which can warn of a trajectory's energy whenever the search jumps to an unrelated structure. A real change of electronic state at a given structure shows against its single point, and is then listed as a doubt."}, "known_errors": ["This sort of step missed our check against measurements. Against a barrier that we estimated from the measured lifetime of SiH₃ on Si(001) and an assumed prefactor, with zero-point terms added and the lowest of our mechanisms, r²SCAN+rVV10 was 0.34 eV too low (36% of its size). On the same structures the error was 0.34 eV (37%) in HSE06-D3(BJ), 0.53 eV (56%) in rev-vdW-DF2, 0.40 eV (43%) in RPBE.", "In 94 random steps of this kind, a second search with two to four times the tries found a path more than 0.1 eV lower, or one with no barrier, in 6, where barriers averaged 1.0 eV. Six slower ones hadn't ended, and neither search can find a mechanism that wasn't among its routes.", "On our structures, mostly of non-metals, VASP's single points repeated 133 of r²SCAN+rVV10's barriers to 0.008 eV on average (1% of their mean size), and 159 reaction energies to 0.012 eV (1%). A finer k-mesh moved such values by under 0.01 eV on average (under 1%), and by 0.17 eV at most.", "Energies are electronic ones, extrapolated to no smearing, with no zero-point, thermal or entropy terms and no spin–orbit coupling. They hold for this slab and coverage, and the slab's size wasn't varied for this case."], "doubts": ["Some of these results are doubtful; see the notes after them."], "reacting_bonds": {"site_and_mechanism": "the group's H moves to a surface Ge atom that is three or more bonds from its site, and its B atom bonds to a surface Ge atom that is bonded to its site", "bonds_to_form": ["H147–Ge8", "B146–Ge12"], "bonds_to_break": ["B146–H147"], "bonds_free_to_break_or_stay": ["Ge11–Ge12"]}, "outcome": "One saddle was found on the path.", "values": [{"quantity": "barrier", "definition": "The energy of the saddle less that of the surface before the step.", "eV": {"r²SCAN+rVV10": 1.67, "HSE06-D3(BJ)": 1.76, "rev-vdW-DF2": 1.61, "RPBE": 1.73}, "agreement": "The slab's 3 methods with dispersion span 0.15 eV, or 9% of r²SCAN+rVV10's value.", "zero_point_term_to_add_eV": {"r²SCAN+rVV10": -0.12}}, {"quantity": "reverse barrier", "definition": "The energy of the saddle less that of the path's end.", "eV": {"r²SCAN+rVV10": 1.18, "HSE06-D3(BJ)": 1.19, "rev-vdW-DF2": 1.04, "RPBE": 1.08}, "agreement": "The slab's 3 methods with dispersion span 0.15 eV, or 13% of r²SCAN+rVV10's value.", "zero_point_term_to_add_eV": {"r²SCAN+rVV10": -0.07}}, {"quantity": "reaction energy", "definition": "The energy of the path's end less that of the surface before the step. It's negative where the step releases energy. The product is the minimum in which this path ends, and may not be the lowest.", "eV": {"r²SCAN+rVV10": 0.49, "HSE06-D3(BJ)": 0.58, "rev-vdW-DF2": 0.58, "RPBE": 0.65}, "agreement": "The slab's 3 methods with dispersion agree on the sign, and span 0.09 eV, or 18% of r²SCAN+rVV10's value. RPBE, without dispersion, has the same sign as r²SCAN+rVV10.", "zero_point_term_to_add_eV": {"r²SCAN+rVV10": -0.05}}, {"quantity": "reaction energy to the lowest product found", "definition": "The same equation's energy, to the lowest product of a separate search over sites and conformers, which was built by rule and relaxed by DFT. No path to that product was calculated. This case's series take this value. Its route or site, before it relaxed: the group's B atom bridges to a Ge atom of the next dimer along the row, and what it loses takes that dimer's other atom. In it Ge15 is bonded to B146, Si31, Ge16 and Si27; Ge16 is bonded to H147, Si28, Si32 and Ge15; B146 is bonded to H148, Ge11, Ge15 and Si27; H147 is bonded to Ge16.", "eV": {"r²SCAN+rVV10": -0.38, "HSE06-D3(BJ)": -0.23, "rev-vdW-DF2": -0.15, "RPBE": -0.09}, "agreement": "The slab's 3 methods with dispersion agree on the sign, and span 0.23 eV, or 61% of r²SCAN+rVV10's value. RPBE, without dispersion, has the same sign as r²SCAN+rVV10."}], "rate_constants": {"about": "log₁₀ of rates in s⁻¹ over one saddle at one site, by harmonic transition-state theory. Each takes its method's energies, and r²SCAN+rVV10's quantum vibrations of the atoms that the zero-point terms cover, with those under 50 cm⁻¹ raised to that. The spread is that of the methods with dispersion. It isn't the whole error, since tunnelling, other paths, anharmonic motion and the other atoms' entropy are left out. None is given where a barrier is too low for the theory, or from a molecule that the method binds by under 3kT. They haven't been checked against measurements, and aren't rates of growth or etching.", "tables": [{"of": "From the surface before the step over the saddle.", "rates": [{"celsius": 400, "log10_per_second": {"r²SCAN+rVV10": 1.1, "HSE06-D3(BJ)": 0.5, "rev-vdW-DF2": 1.6, "RPBE": 0.7}, "spread_in_decades": 1.1}, {"celsius": 600, "log10_per_second": {"r²SCAN+rVV10": 3.9, "HSE06-D3(BJ)": 3.4, "rev-vdW-DF2": 4.2, "RPBE": 3.6}, "spread_in_decades": 0.8}, {"celsius": 800, "log10_per_second": {"r²SCAN+rVV10": 5.6, "HSE06-D3(BJ)": 5.2, "rev-vdW-DF2": 5.9, "RPBE": 5.3}, "spread_in_decades": 0.7}, {"celsius": 1000, "log10_per_second": {"r²SCAN+rVV10": 6.8, "HSE06-D3(BJ)": 6.4, "rev-vdW-DF2": 7.0, "RPBE": 6.6}, "spread_in_decades": 0.6}]}, {"of": "Backwards from the path's end over the saddle.", "rates": [{"celsius": 400, "log10_per_second": {"r²SCAN+rVV10": 4.4, "HSE06-D3(BJ)": 4.4, "rev-vdW-DF2": 5.5, "RPBE": 5.2}, "spread_in_decades": 1.1}, {"celsius": 600, "log10_per_second": {"r²SCAN+rVV10": 6.4, "HSE06-D3(BJ)": 6.4, "rev-vdW-DF2": 7.2, "RPBE": 7.0}, "spread_in_decades": 0.8}, {"celsius": 800, "log10_per_second": {"r²SCAN+rVV10": 7.6, "HSE06-D3(BJ)": 7.6, "rev-vdW-DF2": 8.3, "RPBE": 8.1}, "spread_in_decades": 0.7}, {"celsius": 1000, "log10_per_second": {"r²SCAN+rVV10": 8.5, "HSE06-D3(BJ)": 8.4, "rev-vdW-DF2": 9.0, "RPBE": 8.9}, "spread_in_decades": 0.6}]}]}, "states": {"about": "All of these are r²SCAN+rVV10's, unless a key names another method. An atom's number is its place in the cell, and a bonded neighbour is any atom within about 1.3 times the sum of the covalent radii, which at a saddle can be a mere contact. Energies count from the surface before the step, with any arriving gas far away. An imaginary wavenumber is from DFT's curvature along a direction that the optimiser's model gave, so its size is a lower limit. Stiff vibrations are the harmonic ones above 1300 cm⁻¹, of the atoms around the reacting bonds alone. Bader's charges are left out where their basins were doubtful, and on a slab with covalent bonds between like atoms, where their signs can mislead. Löwdin's are on another scale, and are too positive by the electrons that their orbitals miss, as their mean shows. A slab's gap and edges are those of the whole thin slab at its k-points, surface states and underside included, so they aren't the material's own. Those points omit Γ, so they can overstate even the slab's gap, and serve only to compare states. The dipole is the whole cell's, and is positive where its positive end is on top.", "in_order": [{"state": "the surface before the step", "is": "a minimum", "energy_eV": 0.0, "lengths_Å": {"H147–Ge8": 3.86, "B146–Ge12": 2.14, "B146–H147": 1.2, "Ge11–Ge12": 3.08}, "stiff_vibrations_per_cm": [2006, 2497, 2580], "bonded_neighbours_Å": {"Ge8": "Si20 2.36, Si24 2.38, Ge7 2.50", "Ge11": "B146 2.00, Si27 2.38, Si23 2.38", "Ge12": "H145 1.55, B146 2.14, Si28 2.39, Si24 2.39", "B146": "H147 1.20, H148 1.20, Ge11 2.00, Ge12 2.14", "H147": "B146 1.20"}, "loewdin_charges_e": {"Ge8": 0.2, "Ge11": 0.37, "Ge12": 0.23, "B146": -0.6, "H147": 0.07, "mean of all atoms": 0.04}, "gap_eV": {"r²SCAN+rVV10": 0.92, "HSE06-D3(BJ)": 1.32}, "band_edges_from_the_vacuum_eV": {"r²SCAN+rVV10": {"highest_filled": -5.48, "lowest_empty": -4.56}, "HSE06-D3(BJ)": {"highest_filled": -5.63, "lowest_empty": -4.31}}, "dipole_e_Å": -0.23}, {"state": "the path's start", "is": "a minimum", "energy_eV": 0.0, "lengths_Å": {"H147–Ge8": 3.83, "B146–Ge12": 2.14, "B146–H147": 1.2, "Ge11–Ge12": 3.08}}, {"state": "the saddle", "is": "a saddle", "energy_eV": 1.67, "lengths_Å": {"H147–Ge8": 1.71, "B146–Ge12": 2.04, "B146–H147": 1.93, "Ge11–Ge12": 3.31}, "angles_deg": {"B146–H147–Ge8": 129, "H147–B146–Ge12": 89, "Ge11–Ge12–B146": 37}, "imaginary_wavenumber_per_cm": 879, "stiff_vibrations_per_cm": [2023, 2625], "bonded_neighbours_Å": {"Ge8": "H147 1.71, Si24 2.41, Si20 2.51, Ge7 2.52", "Ge11": "B146 2.06, Si23 2.33, Si27 2.42", "Ge12": "H145 1.54, B146 2.04, Si24 2.37, Si28 2.39", "B146": "H148 1.19, Ge12 2.04, Ge11 2.06", "H147": "Ge8 1.71"}, "loewdin_charges_e": {"Ge8": 0.09, "Ge11": 0.31, "Ge12": 0.18, "B146": -0.33, "H147": -0.03, "mean of all atoms": 0.04}, "gap_eV": {"r²SCAN+rVV10": 0.8, "HSE06-D3(BJ)": 1.18}, "dipole_e_Å": -0.08}, {"state": "the path's end", "is": "a minimum", "energy_eV": 0.49, "lengths_Å": {"H147–Ge8": 1.54, "B146–Ge12": 2.03, "B146–H147": 4.3, "Ge11–Ge12": 3.36}, "stiff_vibrations_per_cm": [2033, 2045, 2634], "bonded_neighbours_Å": {"Ge8": "H147 1.54, Si24 2.39, Si20 2.39, Ge7 2.58", "Ge11": "B146 2.00, Si23 2.35, Si27 2.36", "Ge12": "H145 1.54, B146 2.03, Si28 2.39, Si24 2.40", "B146": "H148 1.19, Ge11 2.00, Ge12 2.03", "H147": "Ge8 1.54"}, "loewdin_charges_e": {"Ge8": 0.03, "Ge11": 0.3, "Ge12": 0.17, "B146": -0.25, "H147": -0.02, "mean of all atoms": 0.04}, "gap_eV": {"r²SCAN+rVV10": 0.81, "HSE06-D3(BJ)": 1.16}, "dipole_e_Å": -0.07}]}, "structures": {"about": "Positions in Å of the reacting groups and the atoms that hold them, with the vacuum along +z. The slab is periodic in its plane, so two bonded atoms may be printed a cell apart. The minima and saddles are r²SCAN+rVV10's.", "the path's start": "Ge7 8.17 3.86 15.40; Ge8 10.55 3.81 14.62; Ge11 8.16 7.69 14.98; Ge12 11.23 7.69 15.22; Si20 11.46 1.79 13.81; Si23 7.74 5.67 13.80; Si24 11.48 5.82 13.75; Si27 7.73 9.71 13.80; Si28 11.48 9.56 13.75; H145 12.48 7.69 16.13; B146 9.50 7.67 16.47; H147 9.57 6.62 17.04; H148 9.58 8.70 17.08", "the saddle": "Ge7 8.03 3.77 15.33; Ge8 10.50 4.10 14.91; Ge11 8.31 7.45 14.83; Ge12 11.60 7.62 15.10; Si20 11.42 1.96 14.00; Si23 7.65 5.52 13.71; Si24 11.50 5.82 13.56; Si27 7.81 9.61 13.85; Si28 11.52 9.59 13.74; H145 12.93 7.62 15.89; B146 9.90 7.11 16.10; H147 10.50 5.28 16.16; H148 9.73 7.10 17.28", "the path's end": "Ge7 8.25 3.83 15.44; Ge8 10.80 3.83 15.05; Ge11 8.12 7.66 14.73; Ge12 11.45 7.69 15.16; Si20 11.42 1.88 13.82; Si23 7.72 5.55 13.78; Si24 11.49 5.74 13.77; Si27 7.72 9.77 13.75; Si28 11.50 9.59 13.71; H145 12.66 7.74 16.11; B146 9.63 7.71 16.05; H147 11.51 3.86 16.42; H148 9.48 7.73 17.23"}, "notes_on_the_results": {"doubts": ["As relaxed, the surface differs from the surface as it was built and described: it has gained 1 Ge–B bond."]}, "run_times": ["relaxations with the learned potential PET-MAD and D3(BJ) (148 atoms): 66 s on 8 vCPUs (AMD EPYC).", "r²SCAN+rVV10 relaxation in our DFT code, with the learned potential PET-MAD choosing the steps, 11 runs (148 to 150 atoms): 61 to 493 s each on 16 vCPUs (AMD EPYC, Intel Xeon).", "r²SCAN+rVV10 single point in our DFT code, with a search for lower electronic states, 12 runs (148 atoms): 99 to 678 s each on 16 vCPUs (AMD EPYC, Intel Xeon).", "search for the step's paths with the learned potential PET-MAD and D3(BJ) (148 atoms): 2,532 s on 16 vCPUs (AMD EPYC).", "r²SCAN+rVV10 search for saddles and their ends in our DFT code, with the learned potential PET-MAD choosing the steps (148 atoms): 809 s on 16 vCPUs (AMD EPYC).", "rev-vdW-DF2 single point in our DFT code, with a search for lower electronic states, 2 runs (148 atoms): 76 to 102 s each on 16 vCPUs (AMD EPYC, Intel Xeon).", "RPBE single point in our DFT code, with a search for lower electronic states, 2 runs (148 atoms): 53 to 165 s each on 16 vCPUs (AMD EPYC, Intel Xeon).", "HSE06-D3(BJ) single point in our DFT code, with a search for lower electronic states (148 atoms): 23 s on one H200.", "rev-vdW-DF2 single points on 2 structures in our DFT code, with a search for lower electronic states (148 atoms): 185 s on 16 vCPUs (AMD EPYC).", "RPBE single points on 2 structures in our DFT code, with a search for lower electronic states (148 atoms): 128 s on 16 vCPUs (AMD EPYC).", "HSE06-D3(BJ) single points on 2 structures in our DFT code, with a search for lower electronic states (148 atoms): 47 s on one H200.", "r²SCAN+rVV10 force constants by finite differences in our DFT code, 3 runs (148 atoms): 832 to 2,327 s each on 16 vCPUs (AMD EPYC, Intel Xeon).", "search for the lowest product with the learned potential PET-MAD and D3(BJ) (148 atoms): 696 s on 16 vCPUs (AMD EPYC).", "HSE06-D3(BJ) single point in our DFT code, with a search for lower electronic states (148 atoms): 1,005 s on 16 vCPUs (Intel Xeon)."]}